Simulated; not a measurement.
{"formula": "Nb2Se9", "space_group": "P-1", "property": "vacancy", "of": {"defect": "Nb vacancy", "site": ["Nb", "2i", 0.0838, 0.1375, 0.1023], "charge": 0}, "method": {"name": "r²SCAN+rVV10 supercell, relaxed in a fixed cell", "program": "dft", "known_error": "In 25 pure metals the vacancy's energy was 0.3 eV from the measured one on average and up to 1.1 eV off, and five vacancies other than O's in compounds with a gap were 0.2 to 1.1 eV too low; no alloy or metallic compound was checked, and of magnetic compounds only two oxides, whose O vacancies were 0.3 and 0.9 eV too high."}, "notes": ["It is in a supercell of 66 atoms that repeats every 11.9 Å.", "In the compound the chemical potential of Nb is at most its element's, and wherever it is lower, the vacancy costs less by as much.", "Only the neutral defect was calculated, though in a crystal with a gap a charged one may cost less.", "An element's sites are numbered in the order in which the structure lists them."], "caution": "The crystal's structure or ground state is in some doubt; see the notes after the results.", "structure": {"cell": {"a": 8.213, "b": 8.351, "c": 8.464, "alpha": 98.83, "beta": 94.66, "gamma": 91.96}, "sites": [["Nb", "2i", 0.0838, 0.1375, 0.1023], ["Nb", "2i", 0.4109, 0.4022, 0.3626], ["Se", "2i", 0.0515, 0.5936, 0.7793], ["Se", "2i", 0.0759, 0.8405, 0.1747], ["Se", "2i", 0.1089, 0.2878, 0.4146], ["Se", "2i", 0.1666, 0.0258, 0.8104], ["Se", "2i", 0.2303, 0.4265, 0.0884], ["Se", "2i", 0.311, 0.6824, 0.5046], ["Se", "2i", 0.4046, 0.0954, 0.1913], ["Se", "2i", 0.4646, 0.3039, 0.6445], ["Se", "2i", 0.4734, 0.6889, 0.917]], "relaxed_in": "r²SCAN+rVV10", "starting_structure": "a calculated one from the Materials Project"}, "values": {"formation_energy_with_its_atom_put_in_its_element_eV": 4.77, "the_same_with_no_atom_moved_eV": 5.54, "element_as": "bcc Nb (space group Im-3m)", "change_of_net_moment_muB": 1.0}, "ground_state": {"method": "r²SCAN+rVV10", "program": "dft", "energy_above_hull_meV_per_atom": 0, "magnetic_order": "none"}, "notes_on_the_results": {"notes": ["Of the sites that DFT relaxed, the cheapest is Nb1.", "Relaxing moves the nearest atoms: 8 Se by between 0.41 Å inwards and 0.46 Å outwards; 1 Nb by 0.06 Å inwards. That counts only the distance from the site, and the whole move is up to 0.90 Å. The distances that shorten by 0.4 Å or more, to under 3.6 Å, are 1 Se–Se from 3.66 to 2.55 Å and 1 Se–Se from 3.70 to 3.29 Å.", "The crystal's gap in r²SCAN+rVV10 is 0.90 eV, and the vacancy leaves 1.0 empty states about 0.2 eV above the valence band.", "A learned potential (PET-OMat) gave DFT its first guesses. It also pushed the atoms around this vacancy to look for other minima, and the lowest that it reached in that way led DFT to the form that counts. Such a search can miss a still lower one. 12 further starting structures for DFT had a new bond or two between the vacancy's anions. Those gave no clearly lower form. Also relaxed: Nb2 from its first guess, 0.04 eV higher (its largest move is Se's 0.63 Å and its shortest new contact is Se–Se at 3.05 Å); Nb1 from its first guess, 0.04 eV higher (its largest move is Se's 0.66 Å and its shortest new contact is Se–Se at 3.29 Å); Nb2 from a pushed guess, 0.16 eV higher (its largest move is Se's 0.46 Å); Nb1 from a starting structure with bonded anions, 0.92 eV higher; Nb2 from a starting structure with bonded anions, 0.96 eV higher.", "The remaining notes are on the crystal's structure and ground state.", "At its size, the gap in r²SCAN+rVV10 is typically 20 to 40% too narrow, by our tests, and can be under half the real one."]}, "run_times": {"this_property": ["The learned potential PET-OMat, relaxations of a supercell with a vacancy (65 atoms, 2 defect positions): 96 s on 16 vCPUs (AMD EPYC).", "r²SCAN+rVV10 relaxation in a fixed cell, 37 runs (8 k-points): from 88 s (66 atoms, 6 steps) to 6.9 min (65 atoms, spin-polarised, 13 steps) on 16 vCPUs (AMD EPYC), summing to 2.3 h.", "r²SCAN+rVV10 single point, 43 runs: from 10 s (22 atoms, 24 k-points) to 4.0 min (65 atoms, 24 k-points, spin-polarised) on 16 vCPUs (AMD EPYC), summing to 76 min.", "Together these used 57 vCPU-hours.", "Its runs, timed or not, include those on the perfect crystal, but not any shared ones behind its element's energy."]}}